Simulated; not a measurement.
{"formula": "La4SiBr6", "space_group": "Pbam", "property": "band gap", "method": {"name": "HSE06, without phonons or spin–orbit coupling", "program": "dft", "known_error": "In our tests HSE06 closed several narrow gaps, of up to 0.3 eV, and an optical one of 0.75 eV. A zero can also be false where the real crystal has a lower symmetry."}, "notes": ["The calculation keeps the crystal's symmetry, so it could miss a gap that needs orbitals or charges to order, or atoms to pair."], "structure": {"cell": {"a": 13.737, "b": 14.56, "c": 4.291}, "sites": [["La", "4g", 0.1134, 0.1682, 0], ["La", "4h", 0.1263, 0.9243, 0.5], ["Si", "2a", 0, 0, 0], ["Br", "4g", 0.2296, 0.35, 0], ["Br", "4h", 0.0107, 0.7413, 0.5], ["Br", "4h", 0.2471, 0.6007, 0.5]], "relaxed_in": "r²SCAN+rVV10", "starting_structure": "a guess, made by putting other elements into another crystal's structure, and relaxing or resizing it with learned potentials"}, "values": {"band_gap_eV": 0.0}, "ground_state": {"method": "r²SCAN+rVV10", "program": "dft", "energy_above_hull_meV_per_atom": 44, "band_gap_eV": 0.0, "magnetic_order": "none"}, "run_times": {"this_property": ["HSE06 single point with band energies (22 atoms, 10 k-points, bands at 9 k-points): 77 s on 32 vCPUs (Intel Xeon)."]}}